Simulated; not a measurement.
{"formula": "LiVMoO4Cl", "space_group": "P2_1/m", "property": "Bader charges", "method": {"name": "r²SCAN+U (U = 1 eV on V and 2.7 eV on Mo), with Bader's analysis of the density", "program": "our DFT code", "known_error": "In our tests on over 100 crystals, our DFT code's and VASP's mean charges of an element differed by 0.01 e in the median, and by about 0.3 e at most, in perchlorates, where our DFT code's match a calculation with all the electrons."}, "notes": ["Sites are numbered by element in the order of the structure's list, and are given only where an element's atoms differ by 0.05 e or more.", "A Bader charge is not an oxidation state: in a salt it's usually smaller, and in an alloy it also counts how the atoms share the space.", "Our own script averages the atoms' charges, and gives any maximum of the density on a bond between two like atoms of a non-metal or metalloid to those atoms.", "The remaining notes are on the crystal's structure and ground state.", "In our tests on oxides, the gap in r²SCAN with a U missed measured ones by 0.5 eV on average, and was about as often too wide as too narrow.", "r²SCAN+U can choose the wrong magnetic order, or give one to a crystal that really has none."], "structure": {"cell": {"a": 4.999, "b": 6.979, "c": 6.961, "beta": 91.5}, "sites": [["Li", "2a", 0, 0, 0], ["V", "2e", 0.3047, 0.25, 0.2457], ["Mo", "2e", 0.502, 0.25, 0.7602], ["O", "2e", 0.2512, 0.25, 0.9432], ["O", "2e", 0.3408, 0.25, 0.5347], ["O", "4f", 0.2925, 0.5429, 0.2123], ["Cl", "2e", 0.8031, 0.25, 0.2309]], "relaxed_in": "r²SCAN+U (U = 1 eV on V and 2.7 eV on Mo)", "starting_structure": "a calculated one from the Open Quantum Materials Database"}, "values": {"mean_charges_e": {"Li": 0.91, "V": 1.65, "Mo": 2.74, "O": -1.13, "Cl": -0.79}, "charges_of_unlike_sites_e": {"O1": -1.19, "O2": -1.04, "O3": -1.14}, "mean_basin_volumes_Å3": {"Li": 3.3, "V": 10.0, "Mo": 11.1, "O": 16.6, "Cl": 29.4}}, "ground_state": {"method": "r²SCAN+U", "program": "our DFT code", "energy_above_hull_meV_per_atom": 125, "magnetic_order": "antiferromagnetic"}, "run_times": {"this_property": ["Our DFT code, r²SCAN+U single point with Bader charges (32 atoms, 96 k-points, spin-polarised): 1.7 min on 16 vCPUs (Intel Xeon)."]}}